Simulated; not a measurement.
{"formula": "La2Mg4CoPd", "space_group": "Amm2", "property": "relaxed structure and formation energy", "method": {"name": "r²SCAN", "program": "dft", "known_error": "On magnetic metals in our tests, it missed measured formation enthalpies by 0.08 eV per atom and volumes by 2% on average. Its competing phases and elements may have used any of our builds. Put on one zero, their energies agreed within 0.13 meV per atom in nine of ten, but about one magnetic run in fifty ended in another state."}, "notes": ["A learned potential took the relaxation's first steps, and DFT finished it. No distortion of lower symmetry was looked for, except any that an order of spins or orbitals brings, so the crystal may be unstable against one.", "The hull is built from a list of measured and predicted phases of these elements, in the same method. Most of those were relaxed by a learned potential and then loosely by DFT, which in a few left the potential's cell as it was.", "In our tests the cohesive energies of 22 transition metals missed by 0.4 eV per atom on average, and a compound carries its elements' errors in proportion.", "The states at the Fermi level are averaged over about 0.1 eV.", "A label such as La1 counts that element's sites, in the structure's order.", "Our list of phases has no other structure of this formula, so none was compared.", "r²SCAN puts the magnetic metals Cr, Fe and Co too low in energy beside many of their compounds, so one that has been made can seem unstable, most of all where that element is among its competing phases. In our tests, the formation energies of CoSb, Co₂P, Zr₂Co, HfCo₂, FeGe, FeSi and Cr₃Si lay about 0.1 to 0.2 eV per atom above measured ones, but those of Pt's alloys with Cr or Fe (CrPt₃, FePt, FePt₃ and Fe₃Pt) lay about as far below.", "r²SCAN can give a metal moments that are too large, or that the real one lacks, and can choose the wrong order."], "structure": {"cell": {"a": 8.497, "b": 4.268, "c": 10.397}, "sites": [["La", "2a", 0, 0, 0], ["La", "2b", 0.5, 0, 0.1159], ["Mg", "4c", 0.1945, 0, 0.7135], ["Mg", "4c", 0.3041, 0, 0.4025], ["Co", "2a", 0, 0, 0.2841], ["Pd", "2b", 0.5, 0, 0.832]], "relaxed_in": "r²SCAN", "before_relaxation": {"source": "a calculated one from the Open Quantum Materials Database", "space_group": "Amm2", "cell": {"a": 8.406, "b": 4.232, "c": 10.371}, "sites": [["La", "2a", 0, 0, 0], ["La", "2b", 0.5, 0, 0.1223], ["Mg", "4c", 0.1889, 0, 0.7157], ["Mg", "4c", 0.2982, 0, 0.4067], ["Co", "2a", 0, 0, 0.2863], ["Pd", "2b", 0.5, 0, 0.8367]]}}, "values": {"formation_energy_eV_per_atom": -0.269, "energy_above_hull_meV_per_atom": 58, "cohesive_energy_eV_per_atom": 3.21, "band_gap_eV": 0.0, "states_at_fermi_level_per_eV_per_atom": 0.51, "unenhanced_sommerfeld_coefficient_mJ_per_K2_per_mol_of_atoms": 1.2, "density_g_per_cm3": 4.76, "volume_Å3_per_atom": 23.57, "magnetic_order": "ferromagnetic", "kind_of_order_is_decided_in_this_method": true, "net_moment_μB_per_formula_unit": 1.3, "dimensions_of_bonding": 3, "is_polar": true, "nearest_neighbours_Å": {"Mg–Co": 2.8, "Mg–Pd": 2.8, "La–Co": 2.95, "La–Pd": 2.95}, "neighbours": {"La1": "3 Co (1 at 2.95 and 2 at 3.10 Å) and 10 Mg (2 at 3.41, 4 at 3.49 and 4 at 3.50 Å)", "La2": "3 Pd (1 at 2.95 and 2 at 3.10 Å) and 10 Mg (2 at 3.41, 4 at 3.50 and 4 at 3.51 Å)", "Mg1": "2 Co at 2.80 Å, 1 Pd at 2.87 Å, 4 Mg (2 at 3.05, 1 at 3.30 and 1 at 3.37 Å) and 5 La (1 at 3.41, 2 at 3.49 and 2 at 3.51 Å)", "Mg2": "2 Pd at 2.80 Å, 1 Co at 2.86 Å, 4 Mg (2 at 3.05, 1 at 3.33 and 1 at 3.37 Å) and 5 La (1 at 3.41 and 4 at 3.50 Å)", "Co": "6 Mg (4 at 2.80 and 2 at 2.86 Å) and 3 La (1 at 2.95 and 2 at 3.10 Å)", "Pd": "6 Mg (4 at 2.80 and 2 at 2.87 Å) and 3 La (1 at 2.95 and 2 at 3.10 Å)"}, "lowest_mixture_of_other_formulas": [{"formula": "LaMg2Pd", "space_group": "Cmcm", "share_of_atoms": 0.5, "formation_energy_eV_per_atom": -0.54, "structure_is_from": "the Materials Project"}, {"formula": "LaMg3", "space_group": "Fm-3m", "share_of_atoms": 0.333, "formation_energy_eV_per_atom": -0.152, "structure_is_from": "the Materials Project"}, {"formula": "LaCo3", "space_group": "R-3m", "share_of_atoms": 0.167, "formation_energy_eV_per_atom": -0.036, "structure_is_from": "Alexandria"}], "energy_above_that_mixture_meV_per_atom": 58}, "notes_on_the_results": {"notes": ["The formation energy is relative to double hcp La, hcp Mg, ferromagnetic fcc Co (lower in r²SCAN than its usual form) and fcc Pd (ferromagnetic in r²SCAN, unlike the real metal; the moments lower that metal by about 10 meV per Pd atom)."]}, "run_times": {"relaxation_and_ground_state": ["The learned potential PET-OMat, first guess at the structure, which DFT may not use (8 atoms): 7 s on 4 vCPUs (AMD EPYC).", "r²SCAN single point, 5 runs (8 atoms): from 13 s (240 k-points, light settings) to 46 s (288 k-points, spin-polarised, light settings) on 4 vCPUs (AMD EPYC), summing to 2.9 min.", "r²SCAN single point, 10 runs (spin-polarised): from 23 s (16 atoms, 160 k-points, light settings) to 3.7 min (32 atoms, 150 k-points) on 16 vCPUs (AMD EPYC), summing to 10 min.", "r²SCAN relaxation, 2 runs (spin-polarised): 31 s (8 atoms, 240 k-points, 6 steps) and 2.4 min (16 atoms, 300 k-points, 5 steps) on 16 vCPUs (AMD EPYC).", "r²SCAN single point with band energies (8 atoms, 600 k-points, bands at 222 k-points, spin-polarised): 53 s on 16 vCPUs (AMD EPYC).", "Together these used 3.9 vCPU-hours."]}}